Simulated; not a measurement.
{"formula": "Ca2MoO5", "space_group": "C2", "property": "infrared spectrum", "method": {"name": "r²SCAN, from the harmonic vibrations at Γ and the Born charges", "program": "dft", "known_error": "In our tests of r²SCAN on 200 measured infrared and Raman lines of 41 crystals, half of the frequencies were within 1.6% and nine in ten within 7%, soft ones worst, but no intensity was compared with a measurement."}, "notes": ["By symmetry, the optical modes are 10A + 11B, seen in both Raman and infrared spectra.", "Only a few kinds of bond are examined in naming a mode's motion, so it may also stretch others.", "The lines are at their harmonic, transverse frequencies. Stability away from Γ wasn't calculated. Intensities are areas, averaged over directions and for a mole of the formula as it's written. A relative one has the largest as 100. Brackets give the direction of the field that is absorbed. Only the main shares of the kinetic energy are given.", "The remaining notes are on the crystal's structure and ground state.", "In a wide-gap oxide of Ti, V, Nb, Ta, Mo or W, the gap in r²SCAN is typically 0 to 15% below the measured edge of absorption, by our tests."], "structure": {"cell": {"a": 10.414, "b": 4.339, "c": 6.45, "beta": 124.41}, "sites": [["Ca", "4c", 0.1963, 0, 0.7431], ["Mo", "2a", 0, 0.0648, 0], ["O", "2a", 0, 0.4727, 0], ["O", "4c", 0.0454, 0.9758, 0.318], ["O", "4c", 0.2134, 0.9985, 0.1276]], "relaxed_in": "r²SCAN", "starting_structure": "a calculated one from the Alexandria database"}, "values": {"infrared_active_lines": 21, "strongest_line_cm-1": 623, "its_intensity_km_per_mol": 1828, "total_intensity_km_per_mol": 7278, "highest_polar_longitudinal_frequency_cm-1": 869, "lines": [{"frequency_cm-1": 164, "symmetry": "A (∥ b)", "relative_intensity": 3, "raman_active": true, "kinetic_energy": "O 44%, Ca 43%"}, {"frequency_cm-1": 185, "symmetry": "B (⊥ b)", "relative_intensity": 0, "raman_active": true, "kinetic_energy": "O 48%, Ca 47%"}, {"frequency_cm-1": 194, "symmetry": "B (⊥ b)", "relative_intensity": 0, "raman_active": true, "kinetic_energy": "Ca 58%, O 37%"}, {"frequency_cm-1": 216, "symmetry": "A (∥ b)", "relative_intensity": 0, "raman_active": true, "kinetic_energy": "Ca 77%, O 23%"}, {"frequency_cm-1": 219, "symmetry": "B (⊥ b)", "relative_intensity": 11, "raman_active": true, "kinetic_energy": "O 49%, Ca 41%"}, {"frequency_cm-1": 249, "symmetry": "A (∥ b)", "relative_intensity": 0, "raman_active": true, "kinetic_energy": "O 65%, Ca 32%"}, {"frequency_cm-1": 254, "symmetry": "B (⊥ b)", "relative_intensity": 38, "raman_active": true, "kinetic_energy": "Ca 46%, O 45%"}, {"frequency_cm-1": 272, "symmetry": "A (∥ b)", "relative_intensity": 0, "raman_active": true, "kinetic_energy": "O 48%, Ca 37%, Mo 15%"}, {"frequency_cm-1": 295, "symmetry": "A (∥ b)", "relative_intensity": 2, "raman_active": true, "kinetic_energy": "Ca 67%, O 24%"}, {"frequency_cm-1": 313, "symmetry": "B (⊥ b)", "relative_intensity": 14, "raman_active": true, "kinetic_energy": "O 97%", "motion": "bends MoO₅ groups"}, {"frequency_cm-1": 326, "symmetry": "B (⊥ b)", "relative_intensity": 17, "raman_active": true, "kinetic_energy": "O 67%, Ca 29%"}, {"frequency_cm-1": 381, "symmetry": "B (⊥ b)", "relative_intensity": 25, "raman_active": true, "kinetic_energy": "O 62%, Mo 31%", "motion": "bends MoO₅ groups"}, {"frequency_cm-1": 390, "symmetry": "B (⊥ b)", "relative_intensity": 18, "raman_active": true, "kinetic_energy": "O 70%, Mo 29%", "motion": "bends MoO₅ groups"}, {"frequency_cm-1": 405, "symmetry": "A (∥ b)", "relative_intensity": 34, "raman_active": true, "kinetic_energy": "O 78%", "motion": "bends MoO₅ groups"}, {"frequency_cm-1": 425, "symmetry": "B (⊥ b)", "relative_intensity": 1, "raman_active": true, "kinetic_energy": "O 90%", "motion": "bends MoO₅ groups"}, {"frequency_cm-1": 482, "symmetry": "A (∥ b)", "relative_intensity": 0, "raman_active": true, "kinetic_energy": "O 100%", "motion": "bends MoO₅ groups"}, {"frequency_cm-1": 579, "symmetry": "B (⊥ b)", "relative_intensity": 75, "raman_active": true, "kinetic_energy": "O 85%", "motion": "stretches Mo–O antisymmetrically"}, {"frequency_cm-1": 592, "symmetry": "A (∥ b)", "relative_intensity": 2, "raman_active": true, "kinetic_energy": "O 99%", "motion": "stretches Mo–O antisymmetrically"}, {"frequency_cm-1": 623, "symmetry": "B (⊥ b)", "relative_intensity": 100, "raman_active": true, "kinetic_energy": "O 87%", "motion": "stretches Mo–O antisymmetrically"}, {"frequency_cm-1": 754, "symmetry": "A (∥ b)", "relative_intensity": 46, "raman_active": true, "kinetic_energy": "O 89%", "motion": "stretches Mo–O antisymmetrically"}, {"frequency_cm-1": 818, "symmetry": "A (∥ b)", "relative_intensity": 10, "raman_active": true, "kinetic_energy": "O 98%", "motion": "stretches Mo–O symmetrically"}]}, "ground_state": {"method": "r²SCAN", "program": "dft", "energy_above_hull_meV_per_atom": 71, "magnetic_order": "none"}, "notes_on_the_results": {"notes": ["The Born charges, as means over directions and each element's atoms, are 2.44 for Ca, 5.68 for Mo and −2.11 for O. A line's dipole needn't follow from the mean Born charges, since their principal values run from −4.13 to −0.55 for O."]}, "run_times": {"this_property": ["r²SCAN DFPT Γ-point phonons, permittivity and Born charges with their ground state (8 atoms, 72 k-points, further k-points of its own for the field's response): 10 s on 16 vCPUs (AMD EPYC)."]}}